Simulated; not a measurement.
{"formula": "MgSeO4", "space_group": "Pnma", "property": "point defect", "of": {"defect": "C on O's site", "site": ["O", "8d", 0.1247, 0.0467, 0.3281]}, "method": {"name": "r²SCAN supercell at one k-point, searched from several starting structures in PBEsol, relaxed in VASP, given its energies by single points in our DFT code, corrected for its size, and set against HSE06's band edges", "program": "VASP 6.6.1 for the supercells' structures, with our DFT code for their energies, our DFT code for the band edges and the permittivity, and pydefect 0.10.1 for the correction", "known_error": "Twenty-four acceptors' levels were 0.26 eV from measured ones on average, and mostly too deep; formation energies were 0.5 eV off for Schottky and Frenkel pairs, nearly all in halides, and a like calculation of neutral oxygen vacancies was 0.8 eV off. All those tests but the oxygen vacancies' had VASP's energies for the supercells, and not our DFT code's. The cells weren't relaxed again in our DFT code, which would usually change the energies only slightly. A capture's relaxation and emission peak are more sensitive to that."}, "notes": ["The remaining notes are on the crystal's structure and ground state.", "The gap in r²SCAN is typically 20 to 30% too narrow, by our tests."], "caution": "Some of these results are doubtful; see the notes after them.", "values": {"host_band_gap_eV": 5.63, "stable_charges": null, "transition_levels": [{"charges": "+4/+2", "above_valence_band_eV": 0.5, "below_conduction_band_eV": 5.12}, {"charges": "+2/+1", "above_valence_band_eV": 2.51, "below_conduction_band_eV": 3.12}, {"charges": "+1/0", "above_valence_band_eV": 4.47, "below_conduction_band_eV": 1.16}], "formation_energy_with_fermi_level_at_valence_band_top_eV": {"+4": null, "+3": 0.2, "+2": null, "+1": 2.59, "0": 7.06}, "formation_energy_with_fermi_level_in_mid_gap_eV": 5.4, "growth_for_these_energies": {"chemical_potentials_from_elements_at_0_K_eV": {"C": -3.59, "O": -0.44}, "in_equilibrium_with": ["solid MgSeO₃ (structure by analogy)", "solid MgCO₃ from the Materials Project", "solid MgSe₂O₅ from the Materials Project"]}, "unpaired_electrons": {"+4": null, "+2": null, "+1": 1, "0": 0}, "capture_of_a_carrier": {"charge_before": 2, "captures": "electron", "zero_phonon_line_eV": 3.12, "relaxation_energy_eV": null, "mean_phonon_energy_meV": null, "huang_rhys_factor": null, "classical_barrier_to_nonradiative_capture_eV": null, "emission_peak_if_radiative_eV": null, "emission_width_at_300_K_eV": null}}, "structure": {"cell": {"a": 9.035, "b": 6.712, "c": 4.918}, "sites": [["Mg", "4a", 0, 0, 0], ["Se", "4c", 0.1808, 0.25, 0.4756], ["O", "4c", 0.1219, 0.25, 0.7941], ["O", "4c", 0.3644, 0.25, 0.4444], ["O", "8d", 0.1247, 0.0467, 0.3281]], "relaxed_in": "r²SCAN", "starting_structure": "a calculated one from the Materials Project"}, "ground_state": {"method": "r²SCAN", "program": "our DFT code", "energy_above_hull_meV_per_atom": 0, "magnetic_order": "none"}, "notes_on_the_results": {"notes": ["Charges from +4 to −2 were calculated, in a supercell of 96 atoms whose images lie 11.3 Å apart. There, at one mean-value k-point, away from Γ, VASP relaxed 25 defect structures with PBEsol, and then, with r²SCAN, the best at each charge that the defect held. A relaxation stops, often at its first step in the second functional, once it is predicted to gain under 4 meV more in the first or 8 meV in the second, and that gain is counted. One that runs out of steps may have up to 50 meV left. The size correction (after Kumagai and Oba) uses a static permittivity of 7.2 to 8.5 by axis. Of three sites it is on the one that is lowest at a charge of −2, by 0.48 and 0.59 eV in PBEsol. Its other charges were started only there, and on another site its levels may differ.", "Aligned by the mean electrostatic potential, HSE06's valence-band top lies 0.87 eV below r²SCAN's, and its conduction-band bottom 0.48 eV above r²SCAN's, whose gap is 4.27 eV with the supercell's settings. Unless it is said below, a deep level stays put while those edges move, so its depth changes by that edge's shift.", "The formation energies and levels are from single points in our DFT code with r²SCAN, at the same k-point, on the structures that VASP relaxed: the perfect cell's and the defect's at charges of +4, +3, +2, +1, 0, −1 and −2. The elements' energies are our DFT code's too, as the chemical potentials are. The structures, the spins, the orbitals that decide which states count and the relaxation that follows a capture are VASP's. So are r²SCAN's own gap and band edges above, and the energy by which the perfect crystal traps a carrier, which therefore compares only roughly with the energies here.", "The level (+4/+2) takes more than one electron at once (negative U), and there the charge +3 lies 0.62 eV higher.", "At a charge of −2, it has 1 O at 1.20 Å, where O had 1 Se at 1.63 Å and 1 Mg at 1.99 Å (of which 1 Mg is now 2.21 Å away and 1 Se is now 2.12 Å away), and lies 0.6 Å off the site, and one O atom has moved 1.9 Å towards the defect's site. At a charge of 0, it has 1 O at 1.17 Å, where O had 1 Se at 1.63 Å and 1 Mg at 1.99 Å (of which 1 Mg is now 2.20 Å away and 1 Se is now 2.29 Å away), and lies 0.6 Å off the site, and one O atom has moved 1.7 Å towards the defect's site. At a charge of +1, with one unpaired electron and 93% of the atoms' spin on one Se and two O, it has 3 O at 1.24 to 1.37 Å, where O had 1 Se at 1.63 Å and 1 Mg at 1.99 Å (of which 1 Mg is now 3.06 Å away and 1 Se is now 2.84 Å away), and lies 1.4 Å off the site, and one O atom has moved 2.1 Å towards the defect's site. At a charge of +2, it has 3 O at 1.24 to 1.36 Å, where O had 1 Se at 1.63 Å and 1 Mg at 1.99 Å (of which 1 Mg is now 3.08 Å away and 1 Se is now 2.87 Å away), and lies 1.4 Å off the site, and one O atom has moved 1.8 Å towards the defect's site. At a charge of +4, it has 2 O at 1.16 Å, where O had 1 Se at 1.63 Å and 1 Mg at 1.99 Å (of which 1 Mg is now 2.97 Å away and 1 Se is now 3.07 Å away), and lies 0.9 Å off the site, and one O atom has moved 2.7 Å towards the defect's site.", "By these energies the crystal can't form from O₂ at 1000 K and 1 bar (−1.10 eV for O), so the growth that needs the least of that gas is taken, whether or not it is the best.", "At a charge of +2 the defect can capture an electron from the conduction-band bottom, which frees 3.12 eV. The energy that the atoms then give to phonons is uncertain, since before they move the captured carrier may lie partly in a band, so it isn't given, and nor is what follows from it. Any error in HSE06's gap passes into these energies. The electron is taken from its band's edge, though by this method it first traps itself in this crystal, by 1.25 eV, which would lower the zero-phonon line by as much.", "Where this defect's charge is +4, +2 or −2, an atom has left its site, or a carrier lies some way off, so the defect has no clear centre. The size correction's point charge is then put at whichever of several places, among the defect's parts, makes the correction largest. One point charge describes so extended a defect only roughly, so those energies and their levels are less sure.", "At a charge of −2, but for the move of the conduction-band bottom to HSE06's, electrons are bound hardly more deeply than in the perfect crystal, if at all, and may lie on the host. So that charge isn't counted. Whether a charge more negative than 0 is stable isn't known, since that turns on an energy that this method can't give.", "These numbers aren't settled, and are only for information. With the Fermi level at the valence-band top, the formation energy came out at 11.85 eV at a charge of −1 and 16.28 eV at −2. Counted from the valence-band top, the runs put the level (0/−2) at 4.61 eV.", "With the Fermi level near enough to the valence-band top its energy may be below zero, and if so it would form until it had pushed the Fermi level back.", "The size correction reaches 3.5 eV, so the energy at a charge of +4 and +3 is less sure. The level (+4/+2) lies inside r²SCAN's own valence band, and would leave the gap if it moved with that edge to HSE06's. By this method, the last hole at a charge of +4 is bound hardly more deeply, if at all, than one that traps itself in the perfect crystal, which gains 0.91 eV with its self-interaction avoided. So it may belong or pass to the host, and that charge may not be stable. No charge more positive than +4 was calculated, though it may reach one, so a level may be missing, and the formation energy too high. Only the nearest neighbours are listed, so longer bonds may be left out. HSE06 often makes so wide a gap too narrow, by a few tenths of an eV or, in the widest, by over 2 eV, so levels may lie further from one edge or both than is given, and one just inside the true gap may be missed. The edges' error also passes into the formation energies of charged states, and of those with a shallow or localised carrier.", "Another form of this crystal is 2 meV per atom lower, so this one may be unstable to a distortion that this supercell can't hold.", "At one or more charges, the potentials at the distant atoms, on which the correction for the supercell's size is aligned, disagree among themselves. So that correction is unusually uncertain there, and the values that it's likeliest to spoil aren't given.", "With two or more holes, this defect may have a lower structure than the search found, since the atoms around it can then bond or move in more ways than were tried. So the values that this is likeliest to change aren't given, and the others are for the structures that were found."]}, "run_times": {"this_property": ["Our DFT code, r²SCAN single point (24 atoms, 36 k-points): 13 s on 4 vCPUs (AMD EPYC).", "Our DFT code, HSE06 single point with band energies (24 atoms, 16 k-points, bands at 2 k-points): 80 s on 16 vCPUs (AMD EPYC).", "Our DFT code, r²SCAN single point with band energies (24 atoms, 90 k-points, bands at 4 k-points): 21 s on 4 vCPUs (AMD EPYC).", "Our DFT code, r²SCAN DFPT Γ-point phonons, permittivity and Born charges with their ground state (24 atoms, 36 k-points, further k-points of its own for the field's response): 57 s on 16 vCPUs (AMD EPYC).", "pydefect, finite-size charge corrections, 31 runs: 2 to 4 s each on 4 vCPUs (AMD EPYC), summing to 91 s.", "Our DFT code, r²SCAN single point, 8 runs (96 atoms, 1 k-point): from 71 s to 2.7 min (spin-polarised, charged cell) on 4 vCPUs (Intel Xeon), summing to 14 min.", "Its runs, timed or not, include those on the perfect crystal, and any on an element, but not those behind its hull of competing phases."]}}